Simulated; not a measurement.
{"material": "amorphous As₄₀Ge₁₀Te₅₀", "nominal_atomic_percent": {"As": 40.0, "Ge": 10.0, "Te": 50.0}, "how_its_cells_were_made": "A learned potential (a NEP) cooled 6 melts of about 100 atoms (starting temperature 1200 K) at 0.7 K/ps, under 0.3 GPa, and another, PET-MAD, annealed them. VASP, in r²SCAN+rVV10 without spin, then relaxed each glass's atoms and volume at 0 K. The melts were cooled under a load, which was chosen to bring six trial glasses near their measured densities. So fast a quench leaves more disorder than a real glass has, and the composition may really crystallise or unmix.", "cell": "Number 6 of 6. One cell's values scatter about the glass's.", "atoms_in_the_cell": {"As": 40, "Ge": 10, "Te": 50}, "structure": {"method": "A learned potential's quench, last relaxed in r²SCAN+rVV10 by our DFT code.", "cubic_cell_side_angstrom": 14.783, "positions_angstrom": {"As": [[7.33, 0.81, 7.05], [3.67, 11.42, 7.14], [6.7, 5.51, 12.22], [2.27, 3.43, 6.31], [12.58, 1.3, 13.8], [12.55, 12.33, 2.61], [3.01, 2.03, 4.34], [3.66, 11.77, 1.79], [1.81, 1.53, 7.89], [14.68, 3.96, 5.8], [4.37, 14.1, 9.81], [5.45, 11.28, 0.07], [9.99, 1.48, 10.75], [7.5, 7.47, 10.97], [1.55, 3.25, 2.75], [4.22, 5.71, 4.75], [6.86, 7.81, 14.74], [4.03, 4.93, 9.39], [12.39, 1.19, 11.35], [3.21, 0.62, 1.18], [1.72, 12.89, 6.68], [11.13, 13.6, 4.2], [2.82, 3.0, 0.64], [14.37, 8.76, 14.27], [8.64, 8.2, 12.98], [6.32, 4.24, 10.16], [2.44, 9.6, 1.76], [9.82, 9.84, 4.96], [0.6, 10.75, 0.55], [7.32, 3.17, 4.24], [7.76, 10.07, 9.25], [13.56, 1.98, 6.8], [8.96, 4.52, 12.54], [4.11, 1.53, 8.74], [12.16, 3.76, 13.71], [4.95, 0.47, 6.65], [0.26, 1.78, 13.68], [5.38, 13.07, 7.78], [5.69, 2.31, 11.61], [13.04, 9.97, 12.61]], "Ge": [[10.7, 10.86, 7.12], [11.17, 10.56, 14.18], [5.3, 8.49, 11.3], [11.83, 2.48, 3.87], [10.7, 3.83, 0.96], [1.07, 2.58, 9.97], [1.22, 10.04, 3.86], [11.74, 10.08, 3.3], [4.84, 9.11, 4.71], [4.93, 3.53, 3.8]], "Te": [[8.81, 12.24, 8.44], [2.44, 8.68, 5.71], [5.24, 3.74, 1.22], [12.15, 9.73, 9.0], [2.03, 11.52, 13.32], [6.67, 9.44, 6.69], [8.91, 12.19, 4.25], [10.23, 1.5, 2.08], [4.42, 8.14, 13.74], [0.11, 11.09, 7.76], [5.81, 11.02, 10.7], [4.58, 14.74, 13.81], [14.6, 5.54, 7.91], [9.04, 10.71, 12.6], [7.63, 6.8, 7.04], [6.78, 0.23, 10.39], [13.87, 0.95, 4.29], [9.68, 3.96, 10.03], [3.77, 7.55, 9.37], [0.73, 14.73, 0.68], [11.07, 2.88, 6.39], [7.72, 2.37, 13.34], [1.21, 8.35, 12.25], [11.79, 6.9, 12.22], [9.58, 5.98, 3.67], [13.82, 8.61, 4.03], [11.04, 7.18, 9.54], [13.45, 3.55, 9.5], [1.96, 5.77, 3.41], [6.61, 13.6, 0.49], [5.06, 11.62, 4.0], [11.0, 12.85, 0.57], [2.37, 11.05, 9.44], [10.28, 6.9, 6.44], [1.05, 12.65, 4.18], [5.67, 7.23, 3.14], [2.47, 4.32, 11.39], [11.67, 13.5, 10.8], [7.19, 3.48, 6.85], [7.29, 9.97, 1.36], [14.44, 6.08, 11.67], [12.39, 12.72, 6.39], [8.61, 5.31, 0.99], [14.12, 4.55, 0.43], [14.38, 12.26, 12.1], [10.82, 8.69, 1.25], [1.14, 0.46, 11.5], [12.29, 4.95, 2.81], [10.93, 0.34, 8.5], [7.48, 0.54, 4.38]]}}, "density": {"method": "The volume that VASP's r²SCAN+rVV10 gave after the learned potential's quench.", "known_error": "It was about 4% under the measured density in 32 chalcogenide glasses and films.", "g_per_cm3": 5.19}, "thermal_conductivity": {"method": "Calculated by the harmonic theory of Allen and Feldman, in r²SCAN+rVV10 without spin, by our plane-wave PAW DFT code. That relaxed the cell's atoms again at its volume, to 0.003 eV/Å, and found its force constants by perturbation theory, at 300 eV and Γ. They were interpolated to 4×4×4 wavevectors. The long-ranged forces of the Born charges are left out in this cell, where the filled and empty levels at that k-point, which may be a defect's, lie within 0.5 eV, and the levels there are smeared by 0.05 eV. A mode's diffusivity sums its couplings to the others by the heat flux, and we gave that sum's delta function a Gaussian's standard deviation of 0.33 meV, which is four spacings of the lower half of the modes. The modes have Bose–Einstein statistics, and the structure is frozen at every temperature. Anharmonicity, the long free paths of sound waves, any electrons' heat and a film's interfaces are left out.", "known_error": "It usually reads low, and it failed its check on changes. For about 35 chalcogenide glasses and films at room temperature, it gave a median of about 0.75 of the measured value, and 0.6 to 1.15 for eight in ten. Most bulk selenides read about 0.7, as did Ge₂Sb₂Te₅, the best-measured film, while one laboratory's films and two Te-rich glasses mostly read high. It followed the changes among bulk Ge–Ga–Se glasses, but among like tellurides it did worse than assuming none. Other temperatures are unchecked, and many such glasses soften or crystallise below 600 K.", "cautions": ["Some of these results are doubtful; see the notes after them."], "at_300_k_w_per_m_k": 0.13, "along_x_y_and_z_at_300_k_w_per_m_k": [0.133, 0.122, 0.134], "by_temperature_w_per_m_k": {"100 K": 0.122, "150 K": 0.127, "200 K": 0.129, "250 K": 0.129, "300 K": 0.13, "400 K": 0.13, "500 K": 0.131, "600 K": 0.131}, "notes_on_the_results": {"cautions": ["In this cell, some interpolated modes away from Γ are imaginary, and are left out."]}}, "run_times": ["r²SCAN+rVV10 relaxation, perturbation theory and Allen–Feldman sums in our DFT code (100 atoms): 2,671 s on 16 vCPUs (AMD EPYC)."]}